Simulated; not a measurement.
{"formula": "Ba2FeV2O8(OH)", "space_group": "P2_1/m", "property": "electric field gradients and quadrupole couplings", "method": {"name": "r²SCAN+U (U = 2.5 eV on Fe and 1 eV on V)", "program": "dft", "known_error": "In our tests on 74 crystals, none a known magnet or with a U, 83 quadrupole couplings lay typically 10% from the measured ones, but small ones can be far off, and in four salts with nearly degenerate d orbitals Fe's Mössbauer splittings were mostly 1.6 to 3 times too large."}, "notes": ["The gradients are for atoms at rest. Vzz is the tensor's principal value of largest size. A coupling is the size of eQVzz/h, for the isotope's tabulated quadrupole moment Q (Stone, IAEA, INDC(NDS)-0833, 2021). A site's number counts its element's sites in the structure's order.", "The gradients are those of the magnetic state, whose order, uneven filling of the orbitals or slight distortion can give a site a gradient or an asymmetry that the structure's symmetry forbids. Where it makes a site's atoms differ, the largest is given. An NQR line leaves out the hyperfine field of that order, which would split it.", "Our tests had no ²H. Where water or a CH₃, NH₃ or NH₄ group turns, a measured coupling is an average, and can be far smaller.", "The remaining notes are on the crystal's structure and ground state.", "In our tests on oxides, the gap in r²SCAN with a U missed measured ones by 0.5 eV on average, and was about as often too wide as too narrow.", "r²SCAN+U can choose the wrong magnetic order, or give one to a crystal that really has none."], "caution": "Some of these results are doubtful; see the notes after them.", "values": {"sites": {"Ba1": {"Vzz_1e21_V_per_m2": -13.8, "asymmetry": 0.34, "isotope": "137Ba", "quadrupole_coupling_size_MHz": 78.9, "highest_NQR_line_MHz": 40.2}, "Ba2": {"Vzz_1e21_V_per_m2": -6.93, "asymmetry": 0.63, "isotope": "137Ba", "quadrupole_coupling_size_MHz": 39.6, "highest_NQR_line_MHz": 21.0}, "Fe": {"Vzz_1e21_V_per_m2": 4.39, "asymmetry": 0.31}, "V1": {"Vzz_1e21_V_per_m2": -1.14, "asymmetry": 0.05, "Vzz_axis": "towards a neighbouring O", "isotope": "51V", "quadrupole_coupling_size_MHz": 1.43, "highest_NQR_line_MHz": 0.306}, "V2": {"Vzz_1e21_V_per_m2": -2.06, "asymmetry": 0.7, "Vzz_axis": "along c", "isotope": "51V", "quadrupole_coupling_size_MHz": 2.59, "highest_NQR_line_MHz": 0.526}, "O1": {"Vzz_1e21_V_per_m2": -4.1, "asymmetry": 0.33, "isotope": "17O", "quadrupole_coupling_size_MHz": 2.54, "highest_NQR_line_MHz": 0.745}, "O2": {"Vzz_1e21_V_per_m2": -2.07, "asymmetry": 0.08, "isotope": "17O", "quadrupole_coupling_size_MHz": 1.28, "highest_NQR_line_MHz": 0.384}, "O3": {"Vzz_1e21_V_per_m2": -1.94, "asymmetry": 0.71, "isotope": "17O", "quadrupole_coupling_size_MHz": 1.2, "highest_NQR_line_MHz": 0.334}, "O4": {"Vzz_1e21_V_per_m2": 9.13, "asymmetry": 0.62, "isotope": "17O", "quadrupole_coupling_size_MHz": 5.65, "highest_NQR_line_MHz": 1.59}, "O5": {"Vzz_1e21_V_per_m2": -1.17, "asymmetry": 0.53, "isotope": "17O", "quadrupole_coupling_size_MHz": 0.725, "highest_NQR_line_MHz": 0.207}, "O6": {"Vzz_1e21_V_per_m2": 3.71, "asymmetry": 0.55, "isotope": "17O", "quadrupole_coupling_size_MHz": 2.3, "highest_NQR_line_MHz": 0.655}, "O7": {"Vzz_1e21_V_per_m2": -2.04, "asymmetry": 0.83, "isotope": "17O", "quadrupole_coupling_size_MHz": 1.26, "highest_NQR_line_MHz": 0.344}, "H": {"Vzz_1e21_V_per_m2": 3.32, "asymmetry": 0.03, "isotope": "2H", "quadrupole_coupling_size_MHz": 0.23, "highest_NQR_line_MHz": 0.174}}}, "structure": {"cell": {"a": 7.876, "b": 6.173, "c": 9.205, "beta": 113.13}, "sites": [["Ba", "2e", 0.2622, 0.25, 0.7533], ["Ba", "2e", 0.6783, 0.25, 0.589], ["Fe", "2a", 0, 0, 0], ["V", "2e", 0.0473, 0.25, 0.3345], ["V", "2e", 0.4369, 0.25, 0.1719], ["O", "2e", 0.1915, 0.25, 0.0479], ["O", "2e", 0.2703, 0.25, 0.4579], ["O", "2e", 0.5519, 0.25, 0.0521], ["O", "2e", 0.8225, 0.25, 0.9312], ["O", "2e", 0.9232, 0.25, 0.4461], ["O", "4f", 0.0053, 0.0144, 0.2191], ["O", "4f", 0.4986, 0.031, 0.2912], ["H", "2e", 0.7283, 0.25, 0.9767]], "relaxed_in": "r²SCAN+U (U = 2.5 eV on Fe and 1 eV on V)", "starting_structure": "a measured one from the Crystallography Open Database"}, "ground_state": {"method": "r²SCAN+U", "program": "dft", "energy_above_hull_meV_per_atom": 0, "magnetic_order": "antiferromagnetic"}, "notes_on_the_results": {"notes": ["By Löwdin's projections, V1's d orbitals hold 3.27 electrons, and dxy + dx²−y² − (dxz + dyz)/2 − dz² is −0.09, with z along the axis of Vzz; V2's d orbitals hold 3.26 electrons, and dxy + dx²−y² − (dxz + dyz)/2 − dz² is −0.08, with z along the axis of Vzz. These counts move charge from anions to cations, so they compare only between sites with like neighbours, and to about 0.03 electron. A positive imbalance makes Vzz more positive, but uneven p orbitals, which aren't counted, often outweigh it.", "Where the asymmetry is near 1, Vzz's sign and axis say little."]}, "run_times": {"this_property": ["r²SCAN+U single point with electric field gradients (30 atoms, 100 k-points, spin-polarised): 66 s on 16 vCPUs (AMD EPYC).", "r²SCAN+U single point (30 atoms, 100 k-points, spin-polarised): 38 s on 16 vCPUs (AMD EPYC).", "Together these used 28 vCPU-minutes."]}}